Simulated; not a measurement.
{"formula": "BaCoN3", "space_group": "C2/m", "property": "surface energy and band edges", "of": {"face": "(1 1 -1)", "termination": "N, with N at 0.36 Å and N at 0.76 Å beneath it as cut"}, "method": {"name": "r²SCAN on a slab, with HSE06 for the band edges that are marked so", "program": "dft", "known_error": "Magnets with a gap are untested, and on ten faces of other crystals ionisation energies were on average 0.8 eV too low in r²SCAN and 0.4 eV off in HSE06, and up to 1.7 and 1.1 too low."}, "notes": ["The slab was started in the crystal's magnetic order, and no other was tried at the face.", "The moments are sizes, for each element's outermost atoms, however deep those lie. Each is within a sphere whose radius is about 0.4 of its atom's shortest bond, so a change in that bond at the face changes the value by that alone.", "The cut breaks 7.8 Ba–N (2.76 to 2.99 Å) bonds per nm², for the two new faces together.", "The slab's atoms weren't shaken in DFT, so any distortion that orders the orbitals at the face may have been missed. In our tests with a U on six faces whose ions have a choice of orbitals, shaking lowered two surface energies, by 12 and 23%.", "The slab is bare and stoichiometric. A learned potential (PET-OMat) chose its cut and starting positions, from which r²SCAN relaxed it, with its middle held. A reconstruction may have been missed.", "The remaining notes are on the crystal's structure and ground state.", "r²SCAN can choose the wrong magnetic order, or give one to a crystal that really has none."], "caution": "Some of these results are doubtful; see the notes after them.", "values": {"surface_energy_J_per_m2": 0.29, "ionisation_energy_eV": 3.22, "electron_affinity_eV": 2.68, "ionisation_energy_hse06_eV": 3.58, "electron_affinity_hse06_eV": 1.57, "gap_at_face_eV": 0.53, "tensile_surface_stress_averaged_over_directions_N_per_m": -0.2, "outer_atoms_move_out_from_slab_middle_A": {"N": -0.29}, "moment_within_spheres_of_topmost_atoms_μB": {"Co": 0.99}, "their_moment_within_spheres_in_the_crystal_μB": {"Co": 1.03}}, "structure": {"cell": {"a": 11.486, "b": 4.349, "c": 7.682, "beta": 100.87}, "sites": [["Ba", "4i", 0.1762, 0, 0.2788], ["Co", "4i", 0.4651, 0, 0.3585], ["N", "4i", 0.3541, 0, 0.993], ["N", "4i", 0.3803, 0, 0.533], ["N", "4i", 0.4032, 0, 0.1402]], "relaxed_in": "r²SCAN", "starting_structure": "a calculated one from the Open Quantum Materials Database", "slab": {"atoms": 100, "thickness_A": 18.4, "surface_cell": {"a": 8.95, "b": 12.28, "gamma": 68.7}}}, "ground_state": {"method": "r²SCAN", "program": "dft", "energy_above_hull_meV_per_atom": 0, "magnetic_order": "antiferromagnetic"}, "notes_on_the_results": {"notes": ["Relaxing moves N atoms by up to 1.2 Å, so the values are of a face that has rearranged, and may no longer end as it was cut.", "The remaining notes are on the crystal's structure and ground state.", "Without a U, the gap in r²SCAN of a compound with moments on an open d shell can be several times too narrow."]}, "run_times": {"this_property": ["The learned potential PET-OMat, first guess at the structure, which DFT may not use (20 atoms): 10 s on 4 vCPUs (AMD EPYC).", "The learned potential PET-OMat, screening and relaxations of candidate slabs, 4 runs: from 7 s (at most 96 atoms) to 7.2 min (at most 96 atoms, 12 faces) on 16 vCPUs, summing to 13 min.", "r²SCAN relaxation in a fixed cell, 10 runs (spin-polarised, cell with vacuum): from 42 s (40 atoms, 12 k-points, 6 steps) to 9.8 min (100 atoms, 3 k-points, 12 steps) on 16 vCPUs, summing to 30 min.", "r²SCAN single point, 18 runs (spin-polarised): from 9 s (20 atoms, 100 k-points) to 12 min (160 atoms, 8 k-points, cell with vacuum) on 16 vCPUs, summing to 42 min.", "r²SCAN single point with band energies, 7 runs (spin-polarised): from 6 s (20 atoms, 24 k-points, bands at 1 k-point) to 17 min (160 atoms, 8 k-points, bands at 11 k-points, cell with vacuum) on 16 vCPUs (Intel Xeon), summing to 39 min.", "HSE06 single point with band energies (20 atoms, 24 k-points, bands at 5 k-points, spin-polarised): 27 s on 16 vCPUs (AMD EPYC).", "HSE06 single point, 5 runs (spin-polarised, cell with vacuum): from 90 s (40 atoms, 6 k-points) to 17 min (100 atoms, 3 k-points) on 16 vCPUs, summing to 37 min.", "Together these used 43 vCPU-hours.", "These runs were for 5 cuts of its faces together."]}}